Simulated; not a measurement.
{"formula": "NaLa2CoO6", "space_group": "P2_1/c", "property": "magnetic ground state among collinear orders", "method": {"name": "r²SCAN+U (U = 2.3 eV on Co)", "program": "dft", "known_error": "On oxides and halides with a U in our tests, it told rightly whether a magnet has a net moment or is an antiferromagnet in 158 of 184, missed measured ordered moments by 0.3 μB on average, and gave an order to 10 of 11 that really have none. Its competing phases and elements may have used any of our builds. Put on one zero, their energies agreed within 0.13 meV per atom in nine of ten, but about one magnetic run in fifty ended in another state."}, "notes": ["The moments are spins alone, and a site's is that within a sphere whose radius is about 0.4 of its atom's shortest bond.", "A label such as O1 counts that element's sites, in the structure's order.", "In our tests on oxides, the gap in r²SCAN with a U missed measured ones by 0.5 eV on average, and was about as often too wide as too narrow."], "caution": "Some of these results are doubtful; see the notes after them.", "structure": {"cell": {"a": 5.525, "b": 5.728, "c": 9.58, "beta": 124.98}, "sites": [["Na", "2a", 0, 0, 0], ["La", "4e", 0.2607, 0.0535, 0.7492], ["Co", "2d", 0.5, 0, 0.5], ["O", "4e", 0.1928, 0.0258, 0.2742], ["O", "4e", 0.2715, 0.6821, 0.0409], ["O", "4e", 0.3668, 0.2292, 0.0488]], "relaxed_in": "r²SCAN+U (U = 2.3 eV on Co)", "starting_structure": "a calculated one from the Alexandria database"}, "values": {"magnetic_order": "antiferromagnetic", "kind_of_order_is_decided_in_this_method": true, "net_moment_μB_per_formula_unit": 0.0, "site_moments_μB": {"Co": [1.67, -1.67], "O1": [0.05, -0.05], "O2": [0.04, -0.04]}, "list_of_orders": [{"order": "the ground state's order (spins opposed in all of the Co–Co pairs at 5.53 Å, all at 5.58 Å, none at 5.60 Å and none at 5.73 Å)", "energy_meV_per_magnetic_atom": -3.1}, {"order": "spins opposed in none of the Co–Co pairs at 5.53 Å, all at 5.58 Å, all at 5.60 Å and none at 5.73 Å", "energy_meV_per_magnetic_atom": -2.9}, {"order": "spins opposed in none of the Co–Co pairs at 5.53 Å, half at 5.58 Å, half at 5.60 Å and none at 5.73 Å", "energy_meV_per_magnetic_atom": -1.5}, {"order": "spins opposed in all of the Co–Co pairs at 5.53 Å, half at 5.58 Å, half at 5.60 Å and none at 5.73 Å", "energy_meV_per_magnetic_atom": -1.3}, {"order": "parallel spins", "energy_meV_per_magnetic_atom": 0}]}, "ground_state": {"method": "r²SCAN+U", "program": "dft", "energy_above_hull_meV_per_atom": 85}, "notes_on_the_results": {"notes": ["By their coarse meshes of k-points, the list's energies can be several meV off.", "Spins are opposed in all of the Co–Co pairs at 5.53 Å and in all at 5.58 Å. The spins form alternating (1 0 −2) layers, 4.5 Å apart.", "This is the lowest state found from 14 collinear starts. The list's distances and energies, per Co, are from rougher runs with fewer k-points, on the structure relaxed from parallel spins. With the full k-points, and relaxed only where that promised a gain, this state lies 3.1 meV per Co below parallel spins. Relaxing this order promised next to no gain, so its structure is the one to which the parallel start relaxed. The list leaves out further states, from −0.8 up.", "The electrons with a U may settle in several states, and this is the lowest that a search found in this cell."]}}